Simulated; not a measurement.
{"formula": "Y2Fe3Sn5", "space_group": "C2/m", "property": "magnetic ground state among collinear orders", "method": {"name": "r²SCAN", "program": "dft", "known_error": "On metals of V to Ni other than oxides and halides in our tests, it told rightly whether a magnet has a net moment or is an antiferromagnet in 82 of 96, made strong magnets' net moments 14% too large on average, and gave moments to 13 of 22 that have no magnetic order. Its competing phases and elements may have used any of our builds. Put on one zero, their energies agreed within 0.13 meV per atom in nine of ten, but about one magnetic run in fifty ended in another state."}, "notes": ["The moments are spins alone, and a site's is that within a sphere whose radius is about 0.4 of its atom's shortest bond.", "A label such as Y1 counts that element's sites, in the structure's order.", "The values with spin–orbit coupling rest on a further run, with no atom moved and the spins started along c. All the others leave it out.", "r²SCAN puts the magnetic metals Cr, Fe and Co too low in energy beside many of their compounds, so one that has been made can seem unstable, most of all where that element is among its competing phases.", "Plain r²SCAN's moments in the antiferromagnetic metals that we tested were about right where the measured ones are large, but 1 to 2 μB too high where those are about 2 μB or less. Plain r²SCAN also gives moments, small or large, to many metals that have no magnetic order."], "caution": "Some of these results are doubtful; see the notes after them.", "structure": {"cell": {"a": 16.653, "b": 6.159, "c": 10.366, "beta": 127.34}, "sites": [["Y", "4i", 0.1496, 0, 0.8871], ["Y", "4i", 0.3429, 0, 0.5706], ["Fe", "4g", 0, 0.2019, 0], ["Fe", "4i", 0.1486, 0, 0.5768], ["Fe", "4i", 0.3544, 0, 0.2681], ["Sn", "4h", 0, 0.2518, 0.5], ["Sn", "4i", 0.0877, 0, 0.2872], ["Sn", "4i", 0.4278, 0, 0.1124], ["Sn", "8j", 0.2083, 0.2494, 0.2057]], "relaxed_in": "r²SCAN", "starting_structure": "a guess, made by putting other elements into a known structure and scaling its cell"}, "values": {"magnetic_order": "antiferromagnetic", "kind_of_order_is_decided_in_this_method": true, "net_moment_μB_per_formula_unit": 0.0, "site_moments_μB": {"Y1": [0.11, -0.11], "Y2": [0.05, -0.05], "Fe1": [2.67, -2.67], "Fe2": [2.32, -2.32], "Fe3": [2.36, -2.36], "Sn3": [0.04, -0.04]}, "with_spin_orbit": {"sizes_of_spin_moments_μB": {"Fe": {"from": 2.31, "to": 2.67}}}, "without_it_on_the_same_k_points": {"sizes_of_spin_moments_μB": {"Fe": {"from": 2.31, "to": 2.67}}}, "list_of_orders_from_another_structure_or_filling": [{"order": "the ground state's order (spins opposed in none of the Fe–Fe pairs at 3.08 Å, none at 3.46 Å, all at 4.24 Å, all at 5.00 Å and half at 5.04 Å)", "energy_meV_per_magnetic_atom": -10.6}, {"order": "parallel spins", "energy_meV_per_magnetic_atom": 0}, {"order": "spins opposed in all of the Fe–Fe pairs at 3.08 Å, all at 3.46 Å, all at 4.24 Å, none at 5.00 Å and half at 5.04 Å", "energy_meV_per_magnetic_atom": 0.1}, {"order": "spins opposed in half of the Fe–Fe pairs at 3.08 Å, half at 3.46 Å, half at 4.24 Å, half at 5.00 Å and 1/4 at 5.04 Å", "energy_meV_per_magnetic_atom": 8.7}]}, "ground_state": {"method": "r²SCAN", "program": "dft", "energy_above_hull_meV_per_atom": 213}, "notes_on_the_results": {"notes": ["By their coarse meshes of k-points, the list's energies can be several meV off.", "The runs in the list of orders had another structure, spin state or filling of the orbitals than the ground state, so their energies don't measure the coupling of its spins.", "The crystal's relaxation began in space group Ibam with 20 atoms in the primitive cell, and didn't keep that symmetry.", "Spins are parallel out to 3.67 Å, and opposed in all of the Fe2–Fe2 pairs at 4.18 Å and in all of the Fe3–Fe3 pairs at 4.28 Å.", "This is the lowest state found from 21 collinear starts. The list's distances and energies, per Fe, are from rougher runs with fewer k-points, on the structure to which parallel spins first relaxed. With the two compared states relaxed and with the full k-points, this state lies 11.3 meV per Fe below parallel spins. The list leaves out further states, from +13.7 up.", "Parallel spins gain 31 meV per Fe by a distortion that changes the crystal's symmetry, to which an opposed order led, and the comparison allows for that."]}}